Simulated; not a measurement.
{"formula": "Ga2Te3", "space_group": "Cc", "property": "point defect", "of": {"defect": "Ga on Te's site", "site": ["Te", "4a", 0.1275, 0.4176, 0.3581]}, "method": {"name": "HSE06 supercell at one k-point, with the atoms held where r²SCAN+rVV10 left them after a search in PBEsol, and corrected for its size", "program": "VASP 6.6.1, with our DFT code for the band gap and the permittivities, and pydefect 0.10.1 for the correction", "known_error": "This sort of defect wasn't checked systematically, but donors' levels deeper than 0.1 eV were 0.3 eV from measured ones on average, and anion vacancies' 0.5 eV."}, "notes": ["Charges from +1 to −3 were calculated, in a supercell of 50 atoms whose images lie 11.7 Å apart. There, at one mean-value k-point, away from Γ, VASP relaxed 17 defect structures with PBEsol, and then, with r²SCAN+rVV10, the best at each charge that the defect held. A relaxation stops, often at its first step in the second functional, once it is predicted to gain under 4 meV more in the first or 8 meV in the second, and that gain is counted. One that runs out of steps may have up to 50 meV left. The size correction (after Kumagai and Oba) uses a static permittivity of 12.0 to 15.3 by axis. Of three sites it is on the one that is lowest at a charge of −3, by 0.02 and 0.15 eV in PBEsol. Its other charges were started only there, and on another site its levels may differ.", "Only the nearest neighbours are listed, so longer bonds may be left out.", "The remaining notes are on the crystal's structure and ground state.", "Without spin–orbit coupling, a narrow gap in r²SCAN+rVV10 of a compound of Sb, Te, Hg or Tl can be too wide as well as too narrow.", "With spin–orbit coupling a gap in r²SCAN+rVV10 is usually too narrow, so it needn't be nearer the real one than the gap without."], "caution": "Some of these results are doubtful; see the notes after them.", "structure": {"cell": {"a": 7.231, "b": 12.634, "c": 7.21, "beta": 108.83}, "sites": [["Ga", "4a", 0, 0.0866, 0], ["Ga", "4a", 0.0283, 0.2497, 0.5032], ["Te", "4a", 0.1275, 0.4176, 0.3581], ["Te", "4a", 0.1384, 0.2637, 0.8915], ["Te", "4a", 0.1697, 0.0772, 0.3873]], "relaxed_in": "r²SCAN+rVV10", "starting_structure": "a calculated one from the Materials Project"}, "values": {"host_band_gap_eV": 1.35, "stable_charges": [1, -1], "further_charges_may_be_stable": true, "transition_levels": [{"charges": "+1/-1", "above_valence_band_eV": 0.68, "below_conduction_band_eV": 0.67}]}, "ground_state": {"method": "r²SCAN+rVV10", "program": "our DFT code", "energy_above_hull_meV_per_atom": 0, "magnetic_order": "none"}, "notes_on_the_results": {"notes": ["VASP then ran HSE06 on five of the defect's structures and on the perfect cell, with the atoms held. Those are the states that were stable in r²SCAN or might become so, and the hybrid hasn't tested any other charge. The valence-band top is the perfect cell's highest level, moved by r²SCAN's step from its k-point to the true top, and the gap of 1.3 eV is HSE06's by our DFT code. These values leave out spin–orbit coupling, which narrows the ground state's gap by 0.16 eV.", "As the Fermi level rises through the gap, the defect's charge seems to go from +1 to −1. (+1/−1) lies 0.68 eV above the valence-band top and 0.67 eV below the conduction-band bottom. It takes more than one electron at once, but there the charge 0 lies 0.10 eV higher, so near that a negative U isn't shown.", "Counting from the valence-band top, the study from r²SCAN+rVV10's energies, in the same gap, has (+1/−1) at 0.58 eV; (−1/−3) at 1.34 eV.", "At a charge of −1, it has 2 Ga at 2.68 to 2.76 Å and 3 Te at 3.08 to 3.19 Å, where Te had 2 Ga at 2.56 Å, and lies 1.2 Å off the site. At a charge of +1, it has 3 Te at 2.89 to 3.02 Å and 2 Ga at 3.12 to 3.40 Å, where Te had 2 Ga at 2.56 Å, and lies 1.6 Å off the site, and 2 Ga atoms have moved 0.6 to 0.7 Å towards the defect's site.", "The study in r²SCAN has these doubts, which the hybrid hasn't tested. A separate search, for the crystal's doping limits, found this defect lower, with a formation energy at the valence-band top of 2.23 eV at a charge of −1, 4.02 eV at −2 and 5.18 eV at −3, though perhaps on another site. So a stable charge or a level may be missing or wrong here."]}, "run_times": {"this_property": ["Our DFT code, r²SCAN single point, 2 runs (10 atoms): 14 s (36 k-points) and 27 s (5×5×5 k-mesh) on 4 vCPUs (AMD EPYC).", "Our DFT code, r²SCAN single point with band energies (10 atoms, 36 k-points, bands at 79 k-points): 18 s on 16 vCPUs (AMD EPYC).", "Our DFT code, r²SCAN single point with band energies, 3 runs (10 atoms): from 18 s (4×4×4 k-mesh, bands at 4 k-points) to 26 s (36 k-points, bands at 46 k-points) on 4 vCPUs (AMD EPYC), summing to 68 s.", "Our DFT code, HSE06 single point with band energies (10 atoms, 60 k-points, bands at 5 k-points): 5.0 min on 16 vCPUs (AMD EPYC).", "Our DFT code, r²SCAN DFPT Γ-point phonons, permittivity and Born charges with their ground state (10 atoms, 80 k-points, 6×6×6 k-mesh for the density and further k-points of its own for the field's response): 3.9 min on 16 vCPUs (AMD EPYC).", "pydefect, finite-size charge corrections, 22 runs: 2 to 3 s each on 4 vCPUs, summing to 54 s.", "Its runs, timed or not, include those on the perfect crystal, and the semilocal search for the defect's structures."]}}